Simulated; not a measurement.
{"formula": "Sc3BiSb2", "space_group": "C2/c", "property": "optical response and colour of a metal", "method": {"name": "r²SCAN+rVV10", "program": "dft", "known_error": "In our tests on 21 metals, its reflectance near 633 nm missed the measured one by 4 percentage points in the median, but by 19 to 28 in copper, TiN and AuAl₂, and in an earlier test by 38 in VN."}, "notes": ["The spectrum is that of independent particles, without local fields or spin–orbit coupling. The free electrons' damping isn't calculated, but taken as 0.1 eV. The transitions between bands are smeared by 0.1 eV, and their lifetimes, which would smooth peaks and dips, are left out.", "A reflectance is a flat surface's at normal incidence, and the colour is that of its mirror reflection in daylight. They and ε are means over polarisations. The film is free-standing and has that mean ε, and the sunlight is AM1.5G. The sphere is far smaller than the wavelength, and a value for a range is a mean over photon energy.", "The lowest plasmon is taken as the first energy at which ε₁ rises through zero with an ε₂ under 2, or under 5 if that zero is sharp. The strongest peak of energy loss can lie far higher. Over 8 eV ε₁ often grazes zero, so the plasmon can be many eV wide, and another zero could have counted. Its energy hasn't been tested against measurement."], "structure": {"cell": {"a": 7.229, "b": 12.51, "c": 7.23, "beta": 109.45}, "sites": [["Sc", "4c", 0.25, 0.25, 0], ["Sc", "8f", 0.2431, 0.0854, 0.4982], ["Bi", "4e", 0, 0.5816, 0.25], ["Sb", "4e", 0, 0.2519, 0.25], ["Sb", "4e", 0, 0.9164, 0.25]], "relaxed_in": "r²SCAN+rVV10", "starting_structure": "a calculated one from the Alexandria database"}, "values": {"unscreened_plasma_energy_of_free_electrons_eV": 2.66, "polarisation_of_plasmon_and_onset": "none, as they are those of the mean ε", "lowest_plasmon_eV": 15.57, "interband_onset_eV": null, "reflectance_percent": {"450 nm": 45, "550 nm": 45, "633 nm": 45, "650 nm": 46}, "permittivity_at_633_nm": {"ε1": 8.4, "ε2": 17}, "interband_ε2": {"0.5 eV": 5.3, "0.75 eV": 5.1, "1 eV": 14, "1.25 eV": 17, "1.5 eV": 17, "2 eV": 16, "3 eV": 15, "5 eV": 7.6}, "colour_CIELAB": {"L*": 73, "a*": 1, "b*": -1, "C*": 1}, "sunlight_absorbed_by_an_opaque_piece_percent": 55, "daylight_through_a_10_nm_film_percent": 27, "width_of_hyperbolic_range_eV": 0.0, "absorption_of_a_small_sphere_in_water_um2_per_um3": {"400 to 700 nm": 12, "700 to 1350 nm": 4.2}, "mean_interband_ε2_from_800_to_2500_nm": 12}, "ground_state": {"method": "r²SCAN+rVV10", "program": "dft", "energy_above_hull_meV_per_atom": 5, "magnetic_order": "none"}, "notes_on_the_results": {"notes": ["The mean ε₁ first rises through zero at 0.58 eV, but with an ε₂ of 7.0 that is too damped to count as a plasmon. The lowest zero that is sharp, or has little loss, is the plasmon at 15.57 eV.", "Up to 8 eV, the mean ε₂ of the transitions between bands has local peaks of 18 at 1.5 eV, 9.3 at 5.9 eV and 6.6 at 7.2 eV. It is already over 1 at 0.3 eV, the lowest energy that is looked at, so no onset is given. A clear window, in which it stays under 1 just above the plasmon, is looked for only where the plasmon lies under 5 eV.", "Between 0.5 and 5 eV, a small sphere of it in water absorbs with its most prominent peak at 0.56 eV, where its cross-section for each volume is 7.5 μm² per μm³ and ε is −1.7 + 7.4i. By 5 eV that cross-section has risen further, to 62. The sphere's plasmon needs ε₁ near −3.5 and a small ε₂."]}, "run_times": {"this_property": ["r²SCAN+rVV10 single point with independent-particle optics (12 atoms, 6×6×6 k-mesh, 195 bands, k·p interpolation between the k-points): 45 s on 16 vCPUs (AMD EPYC)."]}}